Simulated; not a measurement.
{"formula": "CsMnBr3", "space_group": "R-3m", "property": "relaxed structure and formation energy", "method": {"name": "r²SCAN+U+rVV10 (U = 1.7 eV on Mn)", "program": "dft", "known_error": "On oxides and halides with a U in our tests, it missed measured formation enthalpies by 0.03 eV per atom and volumes by 2% on average. Its competing phases and elements may have used any of our builds. Put on one zero, their energies agreed within 0.13 meV per atom in nine of ten, but about one magnetic run in fifty ended in another state."}, "notes": ["A learned potential took the relaxation's first steps, and DFT finished it. No distortion of lower symmetry was looked for, except any that an order of spins or orbitals brings, so the crystal may be unstable against one.", "The hull is built from a list of measured and predicted phases of these elements, in the same method. Most of those were relaxed by a learned potential and then loosely by DFT, which in a few left the potential's cell as it was.", "The energies of the metals with a U, and of O₂, F₂ and Cl₂, each have a shift that is fitted to measured formation enthalpies.", "A label such as Cs1 counts that element's sites, in the structure's order.", "The formation energy is relative to bcc Cs, Mn's fitted energy and solid Br₂.", "Its gap is called direct or indirect in the zone of the magnetic cell, which is twice as large as the crystal's primitive cell and folds its bands.", "In our tests on five chlorides and bromides, the gap in r²SCAN with a U was up to 1.5 eV too narrow.", "r²SCAN+U+rVV10 can choose the wrong magnetic order, or give one to a crystal that really has none."], "structure": {"cell": {"a": 7.599, "c": 28.698}, "sites": [["Cs", "3a", 0, 0, 0], ["Cs", "6c", 0, 0, 0.2217], ["Mn", "3b", 0, 0, 0.5], ["Mn", "6c", 0, 0, 0.3863], ["Br", "9e", 0.5, 0, 0], ["Br", "18h", 0.1628, 0.8372, 0.5565]], "relaxed_in": "r²SCAN+U+rVV10 (U = 1.7 eV on Mn)", "before_relaxation": {"source": "a calculated one from the Open Quantum Materials Database", "space_group": "R-3m", "cell": {"a": 7.727, "c": 28.916}, "sites": [["Cs", "3a", 0, 0, 0], ["Cs", "6c", 0, 0, 0.2212], ["Mn", "3b", 0, 0, 0.5], ["Mn", "6c", 0, 0, 0.3859], ["Br", "9e", 0.5, 0, 0], ["Br", "18h", 0.159, 0.841, 0.5567]]}}, "values": {"formation_energy_eV_per_atom": -1.636, "energy_above_hull_meV_per_atom": 6, "band_gap_eV": 4.01, "gap_is_direct": true, "least_direct_gap_eV": 4.01, "density_g_per_cm3": 4.45, "volume_Å3_per_atom": 31.89, "magnetic_order": "antiferromagnetic", "kind_of_order_is_decided_in_this_method": true, "net_moment_μB_per_formula_unit": 0.0, "dimensions_of_bonding": 3, "is_polar": false, "nearest_neighbours_Å": {"Mn–Br": 2.67, "Cs–Br": 3.8}, "neighbours": {"Cs1": "12 Br (6 at 3.80 and 6 at 3.88 Å) [CsBr₁₂ cuboctahedron]", "Cs2": "12 Br (6 at 3.80, 3 at 3.88 and 3 at 3.91 Å) [CsBr₁₂ anticuboctahedron]", "Mn1": "6 Br at 2.69 Å [MnBr₆ octahedron]", "Mn2": "6 Br (3 at 2.67 and 3 at 2.70 Å) [MnBr₆ octahedron]", "Br1": "2 Mn at 2.67 Å (180° apart) and 4 Cs (2 at 3.80 and 2 at 3.88 Å)", "Br2": "2 Mn at 2.69 and 2.70 Å (75° apart) and 4 Cs (2 at 3.80, 1 at 3.88 and 1 at 3.91 Å)"}, "shortest_distances_of_other_pairs_Å": {"Mn–Mn": 3.26}, "lowest_mixture_of_other_formulas": [{"formula": "Cs3Mn2Br7", "space_group": "I4/mmm", "share_of_atoms": 0.72, "formation_energy_eV_per_atom": -1.697, "structure_is_from": "Alexandria"}, {"formula": "CsMn4Br9", "space_group": "I4_1/a", "share_of_atoms": 0.28, "formation_energy_eV_per_atom": -1.388, "structure_is_by_analogy": true}], "energy_above_that_mixture_meV_per_atom": -26}, "measured": ["Measured on CsMnBr3 (CsNiCl3 type, P63/mmc): density 4.33 g/cm³ (X-ray density).", "Measured on CsMnBr3 (CsNiCl3 type, P63/mmc): density 4.34 g/cm³ (X-ray density).", "Measured on CsMnBr3 (P63/mmc): volume 32.76 Å³/atom (diffraction)."], "notes_on_the_results": {"notes": ["Through its 6 Br, Mn1 shares faces with 2 Mn. Through its 6 Br, Mn2 shares a face with 1 Mn, and corners with 3 Mn (Mn–Br–Mn 180°). That count leaves out Cs.", "The crystal lies 6 meV per atom above another structure of this formula, a measured one (COD 1532232) in space group P6_3/mmc. That structure has a formation energy of −1.643 eV per atom and 32.1 Å³ per atom, and is listed with 10 atoms in its primitive cell. On its own mesh of k-points, that structure's gap is 4.1 eV in r²SCAN+U+rVV10 (a full calculation may find another magnetic order, and a gap that differs by about 1 eV).", "The relaxed crystal is itself among the listed phases, one built by analogy with a form of CsMnCl₃.", "Occupations of the d shells' natural orbitals, out of 1 for each spin, with U = 1.7 eV on Mn: Mn1, majority 1.00 × 5 and minority 0.10 × 2, 0.03 × 3; Mn2, majority 1.00 × 3, 0.99 × 2 and minority 0.10 × 2, 0.03 × 3."]}, "run_times": {"relaxation_and_ground_state": ["The learned potential PET-OMat, first guess at the structure, which DFT may not use (15 atoms): 12 s on 4 vCPUs (Intel Xeon).", "r²SCAN+U+rVV10 single point, 5 runs (15 atoms, spin-polarised): from 10 s (16 k-points, light settings) to 20 s (25 k-points) on 4 vCPUs (Intel Xeon), summing to 67 s.", "r²SCAN+U+rVV10 single point, 9 runs (spin-polarised): from 7 s (30 atoms, 16 k-points, light settings) to 15 s (15 atoms, 108 k-points) on 16 vCPUs, summing to 96 s.", "r²SCAN+U+rVV10 relaxation (15 atoms, 25 k-points, spin-polarised, 5 steps): 14 s on 16 vCPUs (Intel Xeon).", "r²SCAN+U+rVV10 single point with band energies, 2 runs (30 atoms, 49 k-points, spin-polarised): 50 s (bands at 8 k-points) and 84 s (bands at 25 k-points) on 16 vCPUs (Intel Xeon).", "Together these used 70 vCPU-minutes."]}}